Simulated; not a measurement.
{"formula": "Eu3Au2", "space_group": "R-3", "property": "relaxed structure and formation energy", "method": {"name": "r²SCAN", "program": "our DFT code", "known_error": "On alloys and other crystals with few anions or none in our tests, it missed measured formation enthalpies by 0.05 eV per atom and volumes by 1.5% on average. Its competing phases and elements may have used any of our builds. Put on one zero, their energies agreed within 0.13 meV per atom in nine of ten, but about one magnetic run in fifty ended in another state."}, "notes": ["A learned potential took the relaxation's first steps, and DFT finished it. No distortion of lower symmetry was looked for, except any that an order of spins or orbitals brings, so the crystal may be unstable against one.", "The values with spin–orbit coupling rest on a further run, with no atom moved and the spins started along c. All the others leave it out. In our tests on six compounds, our DFT code and VASP differed by 0.01 eV per atom on average in the coupling's effect on the formation energy.", "The hull is built from a list of measured and predicted phases of these elements, in the same method. Most of those were relaxed by a learned potential and then loosely by DFT, which in a few left the potential's cell as it was.", "In our tests the cohesive energies of 22 transition metals missed by 0.4 eV per atom on average, and a compound carries its elements' errors in proportion.", "The states at the Fermi level are averaged over about 0.1 eV.", "A label such as Eu1 counts that element's sites, in the structure's order.", "The formation energy is relative to distorted bcc Eu (antiferromagnetic in r²SCAN) and fcc Au.", "r²SCAN puts Eu's filled 4f levels too high, which narrows the gap of a compound of divalent Eu or closes it, and its volume can be 5% too small.", "r²SCAN can choose the wrong magnetic order in a metal."], "structure": {"cell": {"a": 9.278, "c": 17.944}, "sites": [["Eu", "3a", 0, 0, 0], ["Eu", "6c", 0, 0, 0.1999], ["Eu", "18f", 0.0053, 0.2526, 0.5929], ["Au", "18f", 0.022, 0.6119, 0.5687]], "relaxed_in": "r²SCAN", "before_relaxation": {"source": "a calculated one from the Materials Project", "space_group": "R-3", "cell": {"a": 9.286, "c": 18.065}, "sites": [["Eu", "3a", 0, 0, 0], ["Eu", "6c", 0, 0, 0.1984], ["Eu", "18f", 0.0043, 0.2537, 0.5927], ["Au", "18f", 0.021, 0.6128, 0.5692]]}}, "values": {"formation_energy_eV_per_atom": -0.746, "energy_above_hull_meV_per_atom": 0, "cohesive_energy_eV_per_atom": 3.42, "band_gap_eV": 0.0, "states_at_fermi_level_per_eV_per_atom": 0.73, "unenhanced_sommerfeld_coefficient_mJ_per_K2_per_mol_of_atoms": 1.73, "density_g_per_cm3": 9.5, "volume_Å3_per_atom": 29.72, "magnetic_order": "ferromagnetic", "kind_of_order_is_decided_in_this_method": true, "net_moment_μB_per_formula_unit": 22.25, "formation_energy_with_spin_orbit_eV_per_atom": -0.762, "band_gap_with_spin_orbit_eV": 0.0, "states_at_fermi_level_with_spin_orbit_per_eV_per_atom": 0.83, "dimensions_of_bonding": 3, "is_polar": false, "nearest_neighbours_Å": {"Eu–Au": 3.07}, "neighbours": {"Eu1": "6 Au at 3.20 Å and 8 Eu (2 at 3.59 and 6 at 3.75 Å)", "Eu2": "6 Au (3 at 3.07 and 3 at 3.24 Å) and 4 Eu (1 at 3.59 and 3 at 3.73 Å)", "Eu3": "5 Au at 3.12 to 3.42 Å and 8 Eu at 3.73 to 4.18 Å", "Au": "8 Eu at 3.07 to 3.42 Å and 1 Au at 3.12 Å"}, "lowest_mixture_of_other_formulas": [{"formula": "Eu5Au3", "space_group": "I4/mcm", "share_of_atoms": 0.64, "formation_energy_eV_per_atom": -0.702, "structure_is_by_analogy": true}, {"formula": "Eu5Au4", "space_group": "Pnma", "share_of_atoms": 0.36, "formation_energy_eV_per_atom": -0.801, "structure_is_by_analogy": true}], "energy_above_that_mixture_meV_per_atom": -9}, "notes_on_the_results": {"notes": ["Another structure of this formula, one built by analogy with a form of Eu₃Ag₂, in space group P4/mbm, lies 10 meV per atom above the crystal.", "The relaxed crystal is itself among the listed phases, one from the Materials Project, and the Materials Project or the COD lists a sample in its space group."]}, "run_times": {"relaxation_and_ground_state": ["Our DFT code, r²SCAN single point (15 atoms, 3×3×3 k-mesh, spin-polarised): 27 s on 4 vCPUs (AMD EPYC).", "Our DFT code, r²SCAN single point, 17 runs (spin-polarised): from 17 s (15 atoms, 5×5×5 k-mesh, light settings) to 2.8 min (30 atoms, 108 k-points, light settings) on 16 vCPUs, summing to 13 min.", "Our DFT code, r²SCAN relaxation, 2 runs (15 atoms, spin-polarised): 37 s (80 k-points, 5 steps) and 62 s (6×6×6 k-mesh, 4 steps) on 16 vCPUs (AMD EPYC).", "Our DFT code, r²SCAN single point with band energies (15 atoms, 6×6×6 k-mesh, bands at 90 k-points, spin-polarised): 75 s on 16 vCPUs (AMD EPYC).", "Our DFT code, r²SCAN single point with density of states (15 atoms, 50 k-points, 400-point k-mesh for the density of states, spin-polarised): 30 s on 16 vCPUs (AMD EPYC).", "Our DFT code, r²SCAN+SOC single point with density of states (15 atoms, 50 k-points, 400-point k-mesh for the density of states): 2.2 min on 16 vCPUs (AMD EPYC).", "Together these used 4.9 vCPU-hours."]}}